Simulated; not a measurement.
{"formula": "YMoB4", "space_group": "Pbam", "property": "relaxed structure and formation energy", "method": {"name": "r²SCAN", "program": "dft", "known_error": "On alloys and other crystals with few anions or none in our tests, it missed measured formation enthalpies by 0.05 eV per atom and volumes by 1.5% on average."}, "notes": ["The hull is built from a list of measured and predicted phases of these elements, in the same method. Most of those were relaxed by a learned potential and then loosely by DFT, which in a few left the potential's cell as it was.", "In our tests the cohesive energies of 22 transition metals missed by 0.4 eV per atom on average, and a compound carries its elements' errors in proportion.", "A label such as B1 counts that element's sites, in the structure's order.", "Our list of phases has no other structure of this formula, so none was compared.", "In an intermetallic compound, boride, carbide or silicide of a transition metal, the gap in r²SCAN can be too wide as well as too narrow."], "caution": "Some of these results are doubtful; see the notes after them.", "structure": {"cell": {"a": 6.024, "b": 11.638, "c": 3.623}, "sites": [["Y", "4g", 0.1272, 0.1496, 0], ["Mo", "4g", 0.1285, 0.417, 0], ["B", "4h", 0.024, 0.6932, 0.5], ["B", "4h", 0.1138, 0.5473, 0.5], ["B", "4h", 0.1339, 0.9681, 0.5], ["B", "4h", 0.214, 0.8142, 0.5]], "relaxed_in": "r²SCAN", "before_relaxation": {"source": "a measured one from the Crystallography Open Database", "space_group": "Pbam", "cell": {"a": 6.016, "b": 11.65, "c": 3.598}, "sites": [["Y", "4g", 0.129, 0.15, 0], ["Mo", "4g", 0.131, 0.416, 0], ["B", "4h", 0.015, 0.68, 0.5], ["B", "4h", 0.115, 0.55, 0.5], ["B", "4h", 0.16, 0.965, 0.5], ["B", "4h", 0.22, 0.815, 0.5]]}}, "values": {"formation_energy_eV_per_atom": -0.674, "energy_above_hull_meV_per_atom": 0, "cohesive_energy_eV_per_atom": 6.43, "band_gap_eV": 0.32, "gap_is_direct": false, "least_direct_gap_eV": 0.46, "density_g_per_cm3": 5.96, "volume_Å3_per_atom": 10.58, "magnetic_order": "none", "dimensions_of_bonding": 3, "is_polar": false, "nearest_neighbours_Å": {"B–B": 1.76, "Mo–B": 2.36, "Y–B": 2.67}, "neighbours": {"Y": "14 B at 2.67 to 2.82 Å, 4 Mo at 3.08 to 3.12 Å and 2 Y at 3.62 Å", "Mo": "10 B at 2.36 to 2.40 Å, 1 Mo at 2.47 Å and 4 Y at 3.08 to 3.12 Å", "B1": "3 B (1 at 1.78, 1 at 1.81 and 1 at 1.87 Å), 2 Mo at 2.40 Å and 4 Y (2 at 2.73 and 2 at 2.82 Å)", "B2": "3 B (1 at 1.76 and 2 at 1.78 Å), 4 Mo at 2.36 Å and 2 Y at 2.67 Å", "B3": "3 B (2 at 1.78 and 1 at 1.86 Å), 2 Mo at 2.38 Å and 4 Y (2 at 2.76 and 2 at 2.78 Å)", "B4": "3 B (1 at 1.81, 1 at 1.86 and 1 at 1.87 Å), 2 Mo at 2.37 Å and 4 Y (2 at 2.77 and 2 at 2.80 Å)"}, "lowest_mixture_of_other_formulas": [{"formula": "YB4", "space_group": "P4/mbm", "share_of_atoms": 0.417, "formation_energy_eV_per_atom": -0.66, "structure_is_from": "the Materials Project"}, {"formula": "YMoB3", "space_group": "P2_1/m", "share_of_atoms": 0.417, "formation_energy_eV_per_atom": -0.649, "structure_is_by_analogy": true}, {"formula": "MoB", "space_group": "I4_1/amd", "share_of_atoms": 0.167, "formation_energy_eV_per_atom": -0.525, "structure_is_from": "the Materials Project"}], "energy_above_that_mixture_meV_per_atom": -41}, "measured": ["Measured at an unlisted temperature: a = 6.016 Å, b = 11.650 Å and c = 3.598 Å (Izvestiya Akademii Nauk SSSR, Neorganicheskie Materialy 9, 1697, 1973; COD 1511488). The relaxed volume is 0.7% larger. In the measured cell, the relaxed fractional coordinates put every atom within 0.17 Å of its measured place.", "Measured: band gap 0.28 eV (resistivity vs temperature).", "Measured: volume 10.51 Å³/atom (diffraction)."], "notes_on_the_results": {"notes": ["DFT reaches this structure both by itself and after a learned potential has taken the relaxation's first steps. No distortion of lower symmetry was looked for, except any that an order of spins or orbitals brings, so the crystal may be unstable against one.", "With a gap as narrow as this crystal's, r²SCAN can put the wrong valley lowest, as it does in Ge.", "The formation energy is relative to hcp Y (ferromagnetic in r²SCAN, unlike the real metal; the moments lower it by about 40 meV per atom), bcc Mo and α-rhombohedral B.", "The relaxed crystal is itself among the listed phases, one from the Materials Project, and the Materials Project or the COD lists a sample in its space group.", "No moments survive from a start with parallel spins.", "The band gap is indirect, from a point near k = (0.27, 0, 0) to a point near k = (0.39, 0, 0.1). At their nearest, the two edges' k-points lie 0.21 Å⁻¹ apart. The least direct gap lies at a point near k = (0.3, 0, 0). Here k is in the reciprocal axes of the conventional cell."]}, "run_times": {"relaxation_and_ground_state": ["r²SCAN single point, 2 runs (24 atoms, 32 k-points, spin-polarised): 40 to 46 s each on 4 vCPUs (AMD EPYC).", "r²SCAN single point, 3 runs (24 atoms): from 4 s (162 k-points) to 13 s (192 k-points) on 16 vCPUs (AMD EPYC), summing to 22 s.", "r²SCAN relaxation, 2 runs (24 atoms): 18 s (72 k-points, 7 steps) and 26 s (64 k-points, 6 steps) on 16 vCPUs (AMD EPYC).", "r²SCAN single point with band energies, 3 runs (24 atoms, 135 k-points): from 4 s (bands at 7 k-points) to 10 s (bands at 28 k-points) on 16 vCPUs, summing to 23 s.", "Together these used 29 vCPU-minutes."]}}